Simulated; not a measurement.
{"material": "amorphous SiO₂/largely crystalline HfO₂ with an oxide layer of Nb, at 10.9×10¹⁴ cations/cm²", "family": "thinner and thicker dipole layers between amorphous silica and largely crystalline hafnia", "design": {"dopant": "Nb", "codopant": null, "share": 50, "cations": 12}, "added_cations_1e14_per_cm2": {"Nb": 10.88}, "method": "Learned potentials made this structure. NEP89 quenched the two films, and PET-MAD relaxed them, and then, with every mass set to 25 u, melted the middle of the stack at 5000 K, held it at 3200 K for 4.5 ps, cooled it to 1400 K in 9 ps and then to 100 K, and relaxed it. r²SCAN at 500 eV (PAW, Γ point, dipole correction) then relaxed it for up to 12 steps, towards 0.12 eV/Å. Atoms tagged 0 stayed where the potentials put them, and those tagged 2 moved as one body. The undoped stacks' and crystalline oxides' values were calculated beforehand in the DFT code, with the same PAW files. A threshold shift is the vacuum step of a blank, which is the same stack with a layer of HfO₂, less this stack's. The blank's layer has as many cations as this one. What HSE06 adds to the blank is taken from a blank with eight. No cell was tested for whether bonds still join the silica to the hafnia.", "check_against_measurements": "At this dose the method failed its check. With La, Al and Y, mean shifts from the blank were 0.37 V off, where predicting no shift gives 0.29, though the three came out in the measured order. From the stack with no layer, which wasn't the check's zero, they were 0.20 V off. The measured values were interpolated or scaled from other doses, and the other elements and quantities are unchecked at this one. No measured shift was compared for Nb.", "limits": "There is no silicon channel, gate metal or fixed charge, and the layer was put at the interface by hand. The potentials have no explicit long-range electrostatics. PET-MAD's energies favour large dipoles more than r²SCAN's do, so it probably exaggerates differences between layers. The slab's free faces can set its gap. The melt's height is fixed by an assumed volume for each oxide, which the added thickness mostly repeats.", "note": "This is one small glass. Its step scatters from glass to glass by 0.6 to 1.2 V, depending on the layer, so only the mean of many is a prediction. A state's shares are as the DFT code divides it among the atoms, and another division would give other shares.", "zero_of_the_shifts": "The blank only adds HfO₂ to HfO₂, which should shift nothing, yet its vacuum step lies 0.41 ± 0.05 V from that of the stack with no layer, for an unknown cause. So the zero of these shifts is unsure by about that much, and those from the blank were mostly more negative than the measured ones.", "threshold_shift_of_all_cells_V": {"mean": -0.447, "standard_error": 0.063, "cells": 127, "mean_from_the_stack_with_no_layer": -0.03}, "r2SCAN": {"vacuum_step_hafnia_less_silica_eV": -1.256, "slab_gap_eV": 2.969, "highest_filled_state_shares": {"O": 0.96, "Si": 0.0, "Hf": 0.04, "Nb": 0.0}, "lowest_empty_state_shares": {"O": 0.31, "Si": 0.01, "Hf": 0.01, "Nb": 0.67}, "threshold_shift_V": -0.295, "largest_force_left_eV_per_angstrom": 0.106, "dopants": {"Nb": {"effective_coordination_number": 4.66, "oxygen_bond_angstrom": 1.912, "share_of_its_oxygens_on_Si": 0.2, "share_of_its_oxygens_on_Hf": 0.56}}, "Si_O_Si_bridges": 42, "oxygens_on_one_Si": 12, "O_O_bonds": 0}, "structure_from_the_learned_potentials": {"cell_angstrom": [10.5, 10.5, 31.0], "elements": "O Si Si O O O Si O O O O Si O Si Si O Si Si O O O Si Si O O O O O O O O O Si O O O Si Si O O O Si O O O O Si O Si O Si O O O O Si O O Si Si O O Si Si O O Si O Si O O O Hf O O Hf O O Hf O O O Hf Hf Hf O O Hf O O Hf O O Hf O O O Hf O O O O O O Hf Hf O O O O O O O O O O O Hf Hf O O O O O O Hf Hf O O Hf O O Hf Hf Hf O O O O Hf O Hf Hf Hf O O Nb O O O O O O Nb O Nb Nb O O O O Nb O O O O O O O O O O O O Nb O Nb O Nb Nb O O Nb O Nb Nb", "tags": "110111100111101011111011101101111001010000000011000001100111110010010000122122112221122122111222111111122111211212221221112122122211222221111221111111111111111111111111111111111111111111", "positions_angstrom": [[1.464, 2.545, 9.457], [1.69, 7.91, 9.142], [0.545, 3.571, 8.628], [3.495, 1.845, 11.974], [0.003, 4.671, 9.815], [5.514, 10.43, 12.11], [5.709, 8.927, 11.447], [4.433, 6.752, 5.041], [5.133, 9.379, 5.537], [9.034, 9.192, 10.39], [4.864, 5.527, 9.274], [9.276, 1.972, 11.793], [1.524, 6.331, 17.877], [8.955, 9.348, 6.677], [9.944, 6.144, 10.244], [5.259, 4.156, 5.097], [5.006, 5.324, 18.494], [8.738, 8.249, 11.699], [5.649, 4.345, 15.579], [5.591, 9.141, 9.844], [8.416, 3.325, 11.724], [8.358, 6.497, 7.931], [2.866, 8.209, 11.87], [5.964, 9.152, 17.169], [4.252, 5.537, 13.765], [4.256, 7.725, 7.478], [8.542, 6.366, 9.497], [2.147, 6.77, 12.205], [6.817, 6.023, 7.855], [5.965, 2.586, 11.966], [6.532, 4.813, 18.012], [6.55, 5.118, 12.266], [5.827, 0.116, 9.207], [9.848, 2.943, 7.654], [9.446, 10.3, 7.891], [4.931, 1.229, 9.951], [4.066, 5.213, 5.475], [4.976, 1.383, 11.564], [5.896, 3.523, 7.507], [5.955, 1.586, 5.582], [10.474, 4.151, 5.364], [6.244, 3.152, 5.961], [1.408, 8.662, 7.714], [2.59, 8.597, 5.474], [10.284, 9.016, 5.752], [8.441, 7.936, 7.251], [6.913, 3.78, 11.414], [9.483, 1.301, 10.303], [6.064, 0.06, 6.195], [7.864, 3.404, 5.775], [1.165, 8.214, 6.181], [2.559, 4.74, 5.027], [1.379, 4.453, 7.53], [7.374, 0.465, 9.345], [2.51, 9.211, 13.096], [1.242, 4.994, 5.979], [0.971, 6.608, 6.01], [2.48, 6.517, 8.974], [8.712, 10.189, 13.91], [8.916, 0.024, 9.455], [7.101, 8.203, 11.831], [6.856, 4.025, 9.825], [9.262, 3.897, 6.439], [3.867, 6.323, 8.268], [2.504, 8.643, 10.341], [5.434, 0.229, 7.695], [4.122, 8.143, 5.88], [0.295, 7.362, 9.649], [6.134, 4.733, 8.568], [9.126, 5.378, 7.081], [7.634, 10.082, 6.038], [3.843, 5.244, 7.074], [2.851, 7.574, 16.906], [5.597, 7.655, 24.156], [5.595, 10.378, 23.963], [9.044, 9.973, 21.816], [9.096, 7.654, 24.155], [7.348, 5.168, 25.917], [9.387, 0.952, 16.87], [8.114, 4.154, 20.081], [9.099, 10.378, 23.963], [0.346, 2.728, 25.967], [9.096, 3.876, 25.544], [0.371, 2.109, 20.238], [2.4, 0.236, 18.127], [3.845, 5.169, 25.918], [9.094, 2.404, 24.155], [3.982, 2.297, 20.463], [3.845, 7.977, 25.97], [7.346, 2.727, 25.973], [8.998, 4.955, 21.9], [0.298, 0.932, 22.116], [2.112, 3.282, 20.212], [9.098, 9.125, 25.546], [0.347, 7.977, 25.969], [0.347, 10.419, 25.92], [5.567, 8.646, 20.002], [2.12, 10.189, 21.901], [3.481, 1.2, 22.201], [3.994, 9.11, 21.927], [9.662, 6.123, 20.183], [7.323, 6.101, 22.24], [0.297, 6.184, 22.36], [0.345, 5.169, 25.918], [2.097, 3.875, 25.544], [5.564, 5.004, 21.835], [7.392, 3.54, 22.333], [4.032, 6.447, 22.239], [7.346, 10.418, 25.92], [5.666, 1.099, 20.763], [0.118, 3.897, 18.868], [9.098, 5.128, 23.96], [5.19, 6.005, 19.991], [2.097, 10.377, 23.963], [5.597, 5.129, 23.961], [5.597, 2.404, 24.157], [5.717, 3.459, 20.382], [5.597, 3.875, 25.544], [7.346, 6.54, 24.444], [3.15, 8.837, 18.442], [1.998, 3.866, 16.73], [0.135, 3.656, 21.728], [2.097, 2.403, 24.155], [7.53, 8.846, 22.408], [3.846, 2.728, 25.97], [3.846, 1.288, 24.446], [5.942, 9.828, 21.784], [7.347, 7.976, 25.971], [2.095, 5.128, 23.961], [2.097, 9.124, 25.545], [3.988, 8.226, 15.286], [0.287, 8.831, 22.372], [0.345, 6.539, 24.443], [5.597, 9.125, 25.546], [0.345, 1.289, 24.444], [2.096, 7.655, 24.153], [3.846, 10.419, 25.921], [7.513, 0.952, 22.357], [7.766, 2.211, 16.686], [1.973, 4.666, 21.858], [8.892, 1.697, 20.185], [7.345, 1.289, 24.446], [3.846, 6.54, 24.443], [3.87, 7.638, 20.517], [9.473, 6.762, 11.701], [9.637, 10.468, 15.188], [6.165, 5.518, 14.087], [10.317, 2.482, 15.709], [4.49, 7.996, 11.95], [0.41, 1.091, 18.168], [2.047, 6.01, 20.373], [9.684, 8.734, 20.16], [0.245, 2.512, 12.202], [5.705, 9.058, 15.359], [4.432, 6.483, 17.53], [7.196, 8.979, 18.76], [1.814, 4.601, 18.458], [1.893, 9.39, 16.253], [7.871, 4.661, 14.632], [8.404, 9.919, 17.707], [1.804, 3.97, 13.913], [8.52, 5.442, 18.809], [6.39, 7.24, 14.675], [2.564, 1.269, 16.28], [1.278, 0.146, 11.048], [7.22, 9.849, 14.49], [3.829, 4.223, 18.664], [2.007, 8.53, 20.586], [1.853, 0.64, 20.126], [8.89, 4.967, 17.064], [8.638, 0.948, 12.868], [1.896, 6.588, 15.235], [3.82, 3.87, 22.001], [7.54, 10.066, 20.222], [1.707, 1.771, 11.242], [3.859, 1.349, 18.703], [0.418, 7.592, 20.915], [7.721, 7.166, 18.672], [2.43, 5.718, 13.781], [7.377, 3.971, 16.304], [9.281, 8.934, 13.057], [1.82, 1.154, 13.947], [1.553, 2.611, 15.326], [4.596, 0.088, 14.872], [2.735, 10.2, 14.743], [7.233, 2.293, 20.929]]}, "structure_after_r2SCAN": {"cell_angstrom": [10.5, 10.5, 31.0], "elements": "O Si Si O O O Si O O O O Si O Si Si O Si Si O O O Si Si O O O O O O O O O Si O O O Si Si O O O Si O O O O Si O Si O Si O O O O Si O O Si Si O O Si Si O O Si O Si O O O Hf O O Hf O O Hf O O O Hf Hf Hf O O Hf O O Hf O O Hf O O O Hf O O O O O O Hf Hf O O O O O O O O O O O Hf Hf O O O O O O Hf Hf O O Hf O O Hf Hf Hf O O O O Hf O Hf Hf Hf O O Nb O O O O O O Nb O Nb Nb O O O O Nb O O O O O O O O O O O O Nb O Nb O Nb Nb O O Nb O Nb Nb", "tags": "110111100111101011111011101101111001010000000011000001100111110010010000122122112221122122111222111111122111211212221221112122122211222221111221111111111111111111111111111111111111111111", "positions_angstrom": [[1.487, 2.58, 9.482], [1.705, 7.93, 9.141], [0.545, 3.571, 8.628], [3.6, 1.913, 11.988], [0.009, 4.693, 9.801], [5.569, 10.434, 12.106], [5.767, 8.941, 11.425], [4.433, 6.752, 5.041], [5.133, 9.379, 5.537], [9.015, 9.232, 10.382], [4.862, 5.52, 9.273], [9.347, 2.034, 11.761], [1.582, 6.451, 17.796], [8.955, 9.348, 6.677], [9.957, 6.164, 10.238], [5.259, 4.156, 5.097], [5.106, 5.334, 18.369], [8.769, 8.278, 11.693], [5.676, 4.42, 15.417], [5.717, 9.166, 9.824], [8.487, 3.388, 11.693], [8.358, 6.497, 7.931], [2.908, 8.292, 11.826], [6.222, 9.126, 17.149], [4.296, 5.738, 13.704], [4.256, 7.725, 7.478], [8.552, 6.393, 9.495], [2.139, 6.877, 12.15], [6.817, 6.023, 7.855], [6.086, 2.567, 11.95], [6.6, 4.798, 17.848], [6.547, 5.147, 12.183], [5.875, 0.15, 9.194], [9.848, 2.943, 7.654], [9.446, 10.3, 7.891], [4.962, 1.23, 9.956], [4.066, 5.213, 5.475], [5.054, 1.4, 11.563], [5.896, 3.523, 7.507], [5.955, 1.586, 5.582], [10.474, 4.151, 5.364], [6.244, 3.152, 5.961], [1.408, 8.662, 7.714], [2.59, 8.597, 5.474], [10.284, 9.016, 5.752], [8.441, 7.936, 7.251], [6.971, 3.798, 11.383], [9.535, 1.324, 10.29], [6.064, 0.06, 6.195], [7.864, 3.404, 5.775], [1.165, 8.214, 6.181], [2.559, 4.74, 5.027], [1.379, 4.453, 7.53], [7.408, 0.563, 9.31], [2.643, 9.293, 13.072], [1.242, 4.994, 5.979], [0.971, 6.608, 6.01], [2.493, 6.532, 8.997], [8.84, 10.254, 13.875], [8.93, 0.065, 9.446], [7.137, 8.204, 11.86], [6.884, 4.011, 9.795], [9.262, 3.897, 6.439], [3.867, 6.323, 8.268], [2.52, 8.724, 10.299], [5.434, 0.229, 7.695], [4.122, 8.143, 5.88], [0.314, 7.39, 9.664], [6.134, 4.733, 8.568], [9.126, 5.378, 7.081], [7.634, 10.082, 6.038], [3.843, 5.244, 7.074], [2.957, 7.643, 16.813], [5.683, 7.729, 24.025], [5.682, 10.452, 23.832], [9.126, 9.975, 21.747], [9.183, 7.729, 24.024], [7.435, 5.243, 25.787], [9.499, 1.066, 16.768], [8.148, 4.29, 19.961], [9.185, 10.452, 23.832], [0.432, 2.802, 25.837], [9.183, 3.95, 25.414], [0.426, 2.123, 20.158], [2.48, 0.286, 18.038], [3.932, 5.243, 25.787], [9.181, 2.478, 24.024], [4.088, 2.411, 20.327], [3.932, 8.051, 25.839], [7.432, 2.801, 25.842], [9.07, 5.036, 21.777], [0.338, 0.993, 21.972], [2.131, 3.298, 20.063], [9.184, 9.199, 25.415], [0.433, 8.051, 25.838], [0.434, 10.494, 25.789], [5.808, 8.681, 19.898], [2.229, 10.216, 21.768], [3.535, 1.28, 22.041], [4.109, 9.221, 21.717], [9.788, 6.174, 20.102], [7.402, 6.17, 22.122], [0.406, 6.247, 22.24], [0.432, 5.244, 25.787], [2.183, 3.949, 25.413], [5.633, 5.121, 21.704], [7.52, 3.591, 22.214], [4.149, 6.556, 22.079], [7.433, 10.492, 25.789], [5.763, 1.191, 20.617], [0.127, 4.139, 18.731], [9.184, 5.203, 23.829], [5.3, 6.077, 19.83], [2.184, 10.452, 23.832], [5.683, 5.203, 23.831], [5.683, 2.478, 24.026], [5.814, 3.553, 20.282], [5.683, 3.95, 25.414], [7.432, 6.614, 24.313], [3.327, 8.872, 18.391], [2.096, 3.969, 16.648], [0.181, 3.709, 21.601], [2.183, 2.477, 24.024], [7.6, 8.896, 22.326], [3.933, 2.802, 25.84], [3.932, 1.363, 24.315], [6.063, 9.925, 21.637], [7.433, 8.051, 25.841], [2.182, 5.203, 23.83], [2.183, 9.199, 25.414], [4.103, 8.366, 15.251], [0.39, 8.873, 22.242], [0.432, 6.613, 24.312], [5.684, 9.199, 25.415], [0.431, 1.363, 24.314], [2.182, 7.729, 24.022], [3.933, 10.493, 25.79], [7.625, 1.028, 22.217], [7.825, 2.217, 16.527], [2.02, 4.697, 21.736], [8.939, 1.898, 19.901], [7.432, 1.363, 24.315], [3.932, 6.614, 24.313], [4.039, 7.758, 20.302], [9.49, 6.784, 11.694], [9.801, 10.537, 15.125], [6.232, 5.621, 13.999], [10.443, 2.563, 15.594], [4.52, 8.017, 11.851], [0.521, 1.249, 18.059], [2.112, 5.996, 20.228], [9.719, 8.743, 20.027], [0.307, 2.586, 12.184], [5.876, 9.122, 15.356], [4.479, 6.467, 17.398], [7.516, 8.969, 18.721], [1.898, 4.724, 18.373], [2.013, 9.483, 16.232], [7.905, 4.747, 14.501], [8.624, 9.978, 17.649], [1.949, 4.038, 13.806], [8.782, 5.4, 18.65], [6.487, 7.346, 14.643], [2.679, 1.348, 16.197], [1.342, 0.217, 11.117], [7.36, 9.952, 14.496], [3.918, 4.244, 18.618], [2.114, 8.52, 20.484], [1.848, 0.588, 20.0], [8.958, 4.887, 16.857], [8.73, 1.016, 12.85], [1.968, 6.702, 15.168], [3.883, 3.961, 21.846], [7.714, 10.178, 20.143], [1.796, 1.835, 11.284], [3.918, 1.392, 18.616], [0.508, 7.622, 20.783], [7.995, 7.139, 18.47], [2.481, 5.825, 13.706], [7.406, 3.985, 16.163], [9.352, 8.976, 13.027], [1.968, 1.235, 13.869], [1.681, 2.703, 15.23], [4.749, 0.19, 14.887], [2.908, 10.292, 14.724], [7.33, 2.384, 20.791]]}, "run_times": ["melt and quench of 2 cells with the learned potential PET-MAD, 64 runs (186 atoms): 3,165 to 6,610 s each on 4 vCPUs (AMD EPYC, Intel Xeon).", "r²SCAN relaxation, 128 runs (186 atoms): 113 to 1,153 s each on 16 vCPUs (AMD EPYC, Intel Xeon).", "HSE06 single point, 4 runs (186 atoms): 591 to 1,228 s each on 16 vCPUs (AMD EPYC, Intel Xeon)."]}